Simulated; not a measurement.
{"formula": "ZnB3O4(OH)3", "space_group": "P2_1/c", "property": "band gap", "method": {"name": "HSE06, without phonons or spin–orbit coupling, but for the values that name the coupling", "program": "dft"}, "structure": {"cell": {"a": 6.839, "b": 9.768, "c": 8.658, "beta": 122.05}, "sites": [["Zn", "4e", 0.222, 0.2145, 0.1532], ["H", "4e", 0.2218, 0.0784, 0.4], ["H", "4e", 0.3007, 0.0274, -0.0259], ["H", "4e", 0.4316, 0.6587, 0.7874], ["B", "4e", 0.107, 0.6632, 0.2123], ["B", "4e", 0.2345, 0.6717, 0.9858], ["B", "4e", 0.4215, 0.5106, 0.2499], ["O", "4e", 0.0776, 0.7095, 0.0331], ["O", "4e", 0.1281, 0.1531, 0.321], ["O", "4e", 0.2274, 0.7236, 0.8379], ["O", "4e", 0.2273, 0.5351, 0.2684], ["O", "4e", 0.3563, 0.0654, 0.0968], ["O", "4e", 0.395, 0.5746, 0.0864], ["O", "4e", 0.4502, 0.1392, 0.7415]], "relaxed_in": "r²SCAN", "starting_structure": "a measured one from the Crystallography Open Database"}, "values": {"band_gap_eV": 6.91, "gap_type": "direct", "valence_top_at": "Γ", "conduction_bottom_at": "Γ", "least_direct_gap_eV": 6.91, "band_gap_with_spin_orbit_eV": 6.91}, "ground_state": {"method": "r²SCAN", "program": "dft", "energy_above_hull_meV_per_atom": 1, "band_gap_eV": 5.55, "magnetic_order": "none"}, "notes_on_the_results": {"notes": ["Spin–orbit coupling doesn't change the gap in r²SCAN on this structure, and so is taken not to change HSE06's."], "on_the_method": {"known_error": "In our tests on 19 crystals other than halides to which it gave over 6 eV, HSE06 missed the measured gap, mostly an edge of absorption, by 0.65 eV on average, and was usually too narrow."}}, "run_times": {"this_property": ["HSE06 single point with band energies (56 atoms, 12 k-points, bands at 6 k-points): 33 s on 16 vCPUs (AMD EPYC).", "r²SCAN+SOC single point with band energies (56 atoms, 20 k-points, with a search for the band edges over many further k-points): 35 s on 16 vCPUs (AMD EPYC).", "Together these used 18 vCPU-minutes.", "Of these, the runs added for a study of the band edges with spin–orbit coupling (methods run: r²SCAN+SOC) used 9.3 vCPU-minutes.", "A calculation may also rest on runs that weren't added for it."]}}